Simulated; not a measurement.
{"formula": "Cs2LiScI6", "space_group": "P-3m1", "property": "effective masses", "method": {"name": "r²SCAN+rVV10 without spin–orbit coupling or phonons, as the bare bands' conductivity masses, averaged over each edge's carriers at 300 K", "program": "The DFT code and BoltzTraP2 26.3.1", "known_error": "In our tests against HSE06 with spin–orbit coupling, r²SCAN's mean masses were 8% off for the electrons of 12 semiconductors and 13% off for the holes of nine, which were mostly too light."}, "notes": ["A carrier's mass is the harmonic mean over directions.", "The distance to the next band is the least at one k-point, among the states within 0.1 eV of the edge.", "A density-of-states mass gives the effective density of states at 300 K, and can lie under the conductivity mass where a band isn't parabolic.", "Spin–orbit coupling on its heavy atoms can change the masses markedly.", "Coordinates of k are in the reciprocal axes of the conventional cell.", "The remaining notes are on the crystal's structure and ground state.", "The gap of a halide in r²SCAN+rVV10 is typically 25 to 35% too narrow, by our tests."], "caution": "Some of these results are doubtful; see the notes after them.", "values": {"electron_mass_mₑ": 2.9, "electron_masses_by_direction_mₑ": {"in the ab plane": 3.0, "along c": 2.6}, "electron_density_of_states_mass_mₑ": 2.4, "effective_density_of_conduction_states_at_300_K_per_cm3": 9.2e+19, "conduction_bottom_at": "Γ", "distance_to_the_next_conduction_band_eV": 0.07, "hole_mass_mₑ": 1.0, "hole_masses_by_direction_mₑ": {"in the ab plane": 0.88, "along c": 1.6}, "hole_density_of_states_mass_mₑ": 0.99, "effective_density_of_valence_states_at_300_K_per_cm3": 2.5e+19, "valence_top_at": "Γ", "distance_to_the_next_valence_band_eV": 0.12}, "structure": {"cell": {"a": 8.154, "c": 6.892}, "sites": [["Cs", "2d", "1/3", "2/3", 0.2553], ["Li", "1a", 0, 0, 0], ["Sc", "1b", 0, 0, 0.5], ["I", "6i", 0.166, 0.834, 0.7437]], "relaxed_in": "r²SCAN+rVV10", "starting_structure": "a calculated one from the Materials Cloud three-dimensional crystals database, as copied in the data set Massive Atomic Diversity"}, "ground_state": {"method": "r²SCAN+rVV10", "program": "dft", "energy_above_hull_meV_per_atom": 0, "magnetic_order": "none"}, "notes_on_the_results": {"notes": ["With spin–orbit coupling the valence top is at a point near k = (0, 0, 0.25), so the holes' masses may differ from these."]}, "run_times": {"this_property": ["r²SCAN+rVV10 single point with band energies (10 atoms, 36 k-points, bands at 24 k-points): 16 s on 4 vCPUs (AMD EPYC).", "r²SCAN+rVV10 single point with band energies, 4 runs (10 atoms, 36 k-points): from 11 s (bands at 71 k-points) to 26 s (bands at 320 k-points) on 16 vCPUs (AMD EPYC), summing to 70 s.", "BoltzTraP2, band interpolation and Boltzmann transport (10 atoms, 9 bands, 202 irreducible k-points): 5 s on 4 vCPUs (AMD EPYC).", "Together these used 20 vCPU-minutes."]}}